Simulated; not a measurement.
{"formula": "Mg3Au2Al", "space_group": "Ibam", "property": "orbital make-up of the electronic states", "method": {"name": "r²SCAN, with Löwdin's projections of the states", "program": "our DFT code", "known_error": "In our tests on 61 crystals, our DFT code and VASP agreed within 0.05 eV on a centre and 1 point on a share nine times in ten, but another choice of orbitals often changes a share by 10 to 60% of itself, and typically moves a centre by 0.1 eV, or by 0.3 for an early metal's d and 0.7 for a metal's p."}, "notes": ["Our DFT code projects the states on free atoms' orbitals, made orthogonal by Löwdin's method, and our own script averages over energy, so counts and shares are approximate.", "A shell's centre is the mean energy of the middle 80% of its filled states, over all its element's atoms, and its marks are the means around their 10% and 90% points. Its count includes its share of the bonds, so a formally empty shell has one too.", "Energies are from the Fermi level, and states are counted down to −12 eV, or −17 for Al 3p. A shell may have gaps between its marks, so its centre is a mean and needn't be a level. Weight in a distant band can pull a mark far out, and the centre too.", "Densities of states are of both spins, and are converged to about 5%, except beside narrow peaks and in dips. Those at the Fermi level are averaged over about 0.1 eV, so beside a steep edge they take in its tail.", "These states are calculated without spin–orbit coupling, which would split Au 5d."], "caution": "Some of these results are doubtful; see the notes after them.", "values": {"filled_shells": {"Au 5d": {"electrons_per_atom": 9.7, "centre_eV": -5.48, "lower_mark_eV": -6.2, "upper_mark_eV": -4.7}, "Al 3p": {"electrons_per_atom": 2.9, "centre_eV": -3.9, "lower_mark_eV": -7.5, "upper_mark_eV": -0.6}}, "states_at_the_fermi_level_per_eV_per_atom": 0.32, "mean_states_per_eV_per_atom_in_ranges_from_the_fermi_level": {"−1.5 to 0 eV": 0.32, "−0.3 to 0 eV": 0.3, "0 to 0.3 eV": 0.36, "0 to 1.5 eV": 0.33}, "shares_at_the_fermi_level_percent": {"Al 3p": 26, "Au 5d": 5, "the rest": 69}, "states_at_the_fermi_level_per_eV_per_atom_of_its_element": {"Au 5d": 0.052, "Al 3p": 0.5}}, "structure": {"cell": {"a": 5.679, "b": 14.358, "c": 5.616}, "sites": [["Mg", "4a", 0, 0, 0.25], ["Mg", "8j", 0.2254, 0.184, 0], ["Au", "8j", 0.2292, 0.3768, 0], ["Al", "4b", 0.5, 0, 0.25]], "relaxed_in": "r²SCAN", "starting_structure": "a calculated one from the Alexandria database"}, "ground_state": {"method": "r²SCAN", "program": "our DFT code", "energy_above_hull_meV_per_atom": 75, "magnetic_order": "none"}, "notes_on_the_results": {"notes": ["Within 1.5 eV of the Fermi level the density of states, per eV and atom and averaged over about 0.1 eV, is highest (0.41) at +0.50 eV. Within 1.5 eV of the Fermi level it is lowest (0.24) at +1.35 eV.", "The rest of the states lies in shells that aren't named, such as most elements' outer s, or in no orbital, as between the atoms. At the Fermi level it is so large that the named shells are a poor description. Most metals' empty p shells aren't projected on, so their neighbours' counts and shares take in part of that weight."]}, "run_times": {"this_property": ["Our DFT code, r²SCAN single point with density of states (12 atoms, 7×7×7 k-mesh, 13×13×13 k-mesh for the density of states): 61 s on 16 vCPUs (Intel Xeon)."]}}